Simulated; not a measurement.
{"formula": "Mg4Au5Bi", "space_group": "P4/mmm", "property": "relaxed structure and formation energy", "method": {"name": "r²SCAN", "program": "dft", "known_error": "On alloys and other crystals with few anions or none in our tests, it missed measured formation enthalpies by 0.05 eV per atom and volumes by 1.5% on average. Its competing phases and elements may have used any of our builds. Put on one zero, their energies agreed within 0.13 meV per atom in nine of ten, but about one magnetic run in fifty ended in another state."}, "notes": ["A learned potential took the relaxation's first steps, and DFT finished it. No distortion of lower symmetry was looked for, except any that an order of spins or orbitals brings, so the crystal may be unstable against one.", "The values with spin–orbit coupling rest on a further run, with no atom moved. All the others leave it out.", "The hull is built from a list of measured and predicted phases of these elements, in the same method. Most of those were relaxed by a learned potential and then loosely by DFT, which in a few left the potential's cell as it was.", "In our tests the cohesive energies of 22 transition metals missed by 0.4 eV per atom on average, and a compound carries its elements' errors in proportion.", "Without spin–orbit coupling, which lowers free atoms of Tl, Pb, Bi and Po, the cohesive energy is too high.", "The states at the Fermi level are averaged over about 0.1 eV.", "A label such as Mg1 counts that element's sites, in the structure's order.", "The formation energy is relative to hcp Mg, fcc Au and rhombohedral Bi.", "Our list of phases has no other structure of this formula, so none was compared."], "structure": {"cell": {"a": 3.3, "c": 17.329}, "sites": [["Mg", "2g", 0, 0, 0.0941], ["Mg", "2g", 0, 0, 0.282], ["Au", "1c", 0.5, 0.5, 0], ["Au", "2h", 0.5, 0.5, 0.1882], ["Au", "2h", 0.5, 0.5, 0.3686], ["Bi", "1b", 0, 0, 0.5]], "relaxed_in": "r²SCAN", "before_relaxation": {"source": "a calculated one from the Alexandria database", "space_group": "P4/mmm", "cell": {"a": 3.377, "c": 16.959}, "sites": [["Mg", "2g", 0, 0, 0.0948], ["Mg", "2g", 0, 0, 0.2832], ["Au", "1c", 0.5, 0.5, 0], ["Au", "2h", 0.5, 0.5, 0.1884], ["Au", "2h", 0.5, 0.5, 0.37], ["Bi", "1b", 0, 0, 0.5]]}}, "values": {"formation_energy_eV_per_atom": -0.461, "energy_above_hull_meV_per_atom": 49, "cohesive_energy_eV_per_atom": 3.09, "band_gap_eV": 0.0, "states_at_fermi_level_per_eV_per_atom": 0.29, "unenhanced_sommerfeld_coefficient_mJ_per_K2_per_mol_of_atoms": 0.68, "density_g_per_cm3": 11.36, "volume_Å3_per_atom": 18.87, "magnetic_order": "none", "formation_energy_with_spin_orbit_eV_per_atom": -0.455, "band_gap_with_spin_orbit_eV": 0.0, "states_at_fermi_level_with_spin_orbit_per_eV_per_atom": 0.26, "dimensions_of_bonding": 3, "is_polar": false, "nearest_neighbours_Å": {"Mg–Au": 2.78, "Au–Bi": 3.26}, "neighbours": {"Mg1": "8 Au at 2.85 Å and 6 Mg (2 at 3.26 and 4 at 3.30 Å)", "Mg2": "8 Au (4 at 2.78 and 4 at 2.84 Å) and 5 Mg (1 at 3.26 and 4 at 3.30 Å)", "Au1": "8 Mg at 2.85 Å and 6 Au (2 at 3.26 and 4 at 3.30 Å)", "Au2": "8 Mg (4 at 2.84 and 4 at 2.85 Å) and 6 Au (1 at 3.13, 1 at 3.26 and 4 at 3.30 Å)", "Au3": "4 Mg at 2.78 Å, 5 Au (1 at 3.13 and 4 at 3.30 Å) and 4 Bi at 3.26 Å", "Bi": "8 Au at 3.26 Å and 4 Bi at 3.30 Å"}, "shortest_distances_of_other_pairs_Å": {"Mg–Bi": 3.78}, "lowest_mixture_of_other_formulas": [{"formula": "Mg2Au3", "space_group": "I4/mmm", "share_of_atoms": 0.5, "formation_energy_eV_per_atom": -0.533, "structure_is_from": "Alexandria"}, {"formula": "MgAu", "space_group": "Pm-3m", "share_of_atoms": 0.4, "formation_energy_eV_per_atom": -0.61, "structure_is_from": "the Materials Project"}, {"formula": "Bi", "share_of_atoms": 0.1}], "energy_above_that_mixture_meV_per_atom": 49}, "notes_on_the_results": {"notes": ["The relaxed crystal is itself among the listed phases, one from Alexandria.", "No lower state came from starting with parallel spins."]}, "run_times": {"relaxation_and_ground_state": ["The learned potential PET-MAD, first guess at the structure, which DFT may not use (10 atoms): 19 s on 4 vCPUs (Intel Xeon).", "r²SCAN single point, 5 runs (10 atoms): from 7 s (50 k-points, spin-polarised) to 25 s (484 k-points) on 4 vCPUs (Intel Xeon), summing to 74 s.", "r²SCAN relaxation, 2 runs (10 atoms): 36 s (484 k-points, 4 steps) and 49 s (256 k-points, 7 steps) on 4 vCPUs (Intel Xeon).", "r²SCAN single point with band energies (10 atoms, 288 k-points, bands at 141 k-points): 31 s on 4 vCPUs (Intel Xeon 6975P-C).", "r²SCAN single point with density of states (10 atoms, 98 k-points, 784-point k-mesh for the density of states): 20 s on 4 vCPUs (Intel Xeon).", "r²SCAN+SOC single point with density of states (10 atoms, 98 k-points, 784-point k-mesh for the density of states): 57 s on 4 vCPUs (Intel Xeon).", "Together these used 19 vCPU-minutes."]}}